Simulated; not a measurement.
{"formula": "RbZn(HSeO3)2Cl", "space_group": "P2/c", "property": "point defect", "of": {"defect": "Zn vacancy"}, "method": {"name": "r²SCAN supercell at one k-point, searched from several starting structures in PBEsol, corrected for its size, and set against HSE06's band edges", "program": "VASP 6.6.1, with our DFT code for the band edges and the permittivity, and pydefect 0.10.1 for the correction"}, "notes": ["Charges from +2 to −2 were calculated, in a supercell of 104 atoms whose images lie 12.3 Å apart. There, at one mean-value k-point, away from Γ, VASP relaxed 39 defect structures with PBEsol, and then, with r²SCAN, the best at each charge that the defect held. A relaxation stops, often at its first step in the second functional, once it is predicted to gain under 4 meV more in the first or 8 meV in the second, and that gain is counted. One that runs out of steps may have up to 50 meV left. The size correction (after Kumagai and Oba) uses a static permittivity of 4.5 to 8.0 by axis.", "The remaining notes are on the crystal's structure and ground state.", "The gap in r²SCAN is typically 20 to 30% too narrow, by our tests."], "caution": "Some of these results are doubtful; see the notes after them.", "values": {"stable_charges": null, "transition_levels": null, "formation_energy_with_fermi_level_at_valence_band_top_eV": null, "formation_energy_with_fermi_level_in_mid_gap_eV": null}, "structure": {"cell": {"a": 6.426, "b": 6.157, "c": 10.733, "beta": 103.28}, "sites": [["Rb", "2e", 0, 0.1628, 0.25], ["Zn", "2f", 0.5, 0.5605, 0.25], ["H", "4g", 0.0687, 0.341, 0.589], ["Se", "4g", 0.2954, 0.311, 0.9886], ["Cl", "2f", 0.5, 0.9338, 0.25], ["O", "4g", 0.0326, 0.2155, 0.926], ["O", "4g", 0.2463, 0.4523, 0.1157], ["O", "4g", 0.3135, 0.491, 0.3835]], "relaxed_in": "r²SCAN", "starting_structure": "a measured one from the Crystallography Open Database"}, "ground_state": {"method": "r²SCAN", "program": "our DFT code", "energy_above_hull_meV_per_atom": 0, "magnetic_order": "none"}, "notes_on_the_results": {"notes": ["The band edges are HSE06's, by our DFT code, 5.9 eV apart. Aligned by the mean electrostatic potential, HSE06's valence-band top lies 0.60 eV below r²SCAN's, and its conduction-band bottom 0.39 eV above r²SCAN's, whose gap is 4.92 eV with the supercell's settings. Unless it is said below, a deep level stays put while those edges move, so its depth changes by that edge's shift.", "The defect's levels aren't settled, since at a charge of +2, +1 and −1 a run didn't finish or didn't settle.", "The study goes on without counting those runs of the defect, so none of the numbers below is settled. As the Fermi level rises through the gap, the defect's charge goes from +2 to +1, then 0, then −1, then −2. (+2/+1) lies 0.38 eV above the valence-band top and 5.52 eV below the conduction-band bottom. (+1/0) lies 0.83 eV above the valence-band top and 5.07 eV below the conduction-band bottom. (0/−1) isn't settled: it comes out 1.07 eV above the valence-band top and 4.83 eV below the conduction-band bottom, but would move towards the trapped hole's level by as much as that one is too deep. The crossing (0/−2) doesn't depend on that, and lies 1.75 eV above the valence-band top. (−1/−2) lies 2.43 eV above the valence-band top and 3.48 eV below the conduction-band bottom: its hole traps itself on a pair of O that were 2.65 Å apart. That comes from the closed shell's own orbital, counted from the band edge, which avoids the self-interaction that spreads such a carrier. This level moves with that edge, so HSE06's shift is no part of its depth.", "At a charge of −2, its 4 nearest O (at first 2.02 to 2.11 Å away) move about 0.2 Å outwards, and its nearest Cl (at first 2.30 Å away) moves about 0.8 Å outwards. At a charge of 0, one Cl atom nearby moves 1.4 Å towards the site, and then has 1 O at 1.68 Å. At a charge of +1, with one unpaired electron and 86% of the atoms' spin on one Cl and two O, one Cl atom nearby moves 2.8 Å, into the empty site, and then has 2 O at 1.89 to 1.95 Å. At a charge of +2, one Cl atom nearby moves 2.9 Å, into the empty site, and then has 3 O at 1.77 to 2.13 Å. At a charge of −1 the defect has the trapped hole. It is shared by two O, which close from 2.65 to 2.25 Å and hold 66% and 28% of its orbital. A bond forms between one O and one Se, which close from 2.69 to 2.15 Å.", "Formation energy, not settled: 0.90 eV with the Fermi level in mid-gap (2.10 eV at the valence-band top and −5.00 eV at the conduction-band bottom), under the conditions of growth that favour the defect most, with a chemical potential, counted from the element at 0 K, of −2.64 eV for Zn, in equilibrium with Cl₂ gas at 1000 K and 1 bar, solid Rb(H₂SeO₃)(HSeO₃) from the Materials Project and solid Rb₂Zn₃(SeO₃)₄ (structure by analogy). Under the conditions that favour it least, it costs 0.27 eV more. Where the energy is below zero, the defect would form until it had moved the Fermi level.", "At a charge of −1 the defect can capture an electron from the conduction-band bottom, which frees 3.48 eV. Its luminescence isn't settled, since its levels aren't, so these numbers are only for information. The atoms then move, by 5.2 amu^½ Å in mass-weighted distance, and give 1.82 eV to phonons, so the emission peaks at 1.66 eV. Of that relaxation, 0.31 eV is the correction for the cell's size, mostly for the ions' polarisation beyond it. The motion and its forces are only those within the cell. By the forces that set off that motion, the phonons' mean energy is 81 meV, and so the Huang–Rhys factor is 22. That makes the band 0.91 eV wide at half its height in the cold, and 0.95 eV at 300 K. The two states' parabolas cross 0.38 eV up, which is the classical barrier to capture without light. Any error in HSE06's gap passes into these energies.", "At a charge of +2, +1 and −1 at least one starting structure didn't settle, or rearranged the whole cell, and is left out. At a charge of 0 or above, the vacancy's holes can bond the anions around it in many ways. So further starting structures brought those anions together, or moved one towards the empty site. The most promising new structures, if any, were also relaxed in r²SCAN, and count where it finds them clearly lower. A still lower one isn't ruled out.", "At a charge of +2 it has in effect become Cl on Zn's site beside a vacancy of Cl. No barrier to that change was calculated, so a plain vacancy may persist, with other levels. Only the nearest neighbours are listed, so longer bonds may be left out."], "on_the_method": {"known_error": "This sort of defect wasn't checked systematically, but donors' levels deeper than 0.1 eV were 0.4 eV from measured ones on average, and anion vacancies' 0.6 eV; formation energies were 0.5 eV off for Schottky and Frenkel pairs, nearly all in halides, and a like calculation of neutral oxygen vacancies was 0.8 eV off."}}, "run_times": {"this_property": ["Our DFT code, r²SCAN single point (26 atoms, 24 k-points): 14 s on 4 vCPUs (Intel Xeon).", "Our DFT code, HSE06 single point with band energies (26 atoms, 12 k-points, bands at 1 k-point): 61 s on 16 vCPUs (Intel Xeon).", "Our DFT code, r²SCAN single point with band energies (26 atoms, 48 k-points, bands at 4 k-points): 13 s on 16 vCPUs (Intel Xeon).", "Our DFT code, r²SCAN DFPT Γ-point phonons, permittivity and Born charges with their ground state (26 atoms, 24 k-points, further k-points of its own for the field's response): 77 s on 16 vCPUs (Intel Xeon).", "pydefect, finite-size charge corrections, 39 runs: 2 to 6 s each on 4 vCPUs, summing to 1.8 min.", "Its runs, timed or not, include those on the perfect crystal, and any on an element, but not those behind its hull of competing phases."]}}